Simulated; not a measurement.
{"fragment": "F2", "formula": "F2", "face": "RhAl(110)", "about": "Part of a network of reactions for the thermal atomic layer deposition of RhAl on itself. The slab was cut from the crystal at rev-vdW-DF2's lattice (a = 2.990 Å), and is 6.4 Å thick, with its lowest 50% of atoms held and Al and Rh outermost. In rev-vdW-DF2 it had the lowest surface energy of 8 endings of 5 low-index faces that aren't polar, each in its smallest cell, at chemical potentials midway between those of the film's equilibria with its two neighbouring solids. In rev-vdW-DF2's tests of this slab with Cl, CO and an adatom, a finer k-mesh than the energies' moved an energy of adsorption by up to 0.04 eV (2.3%), a wider cell (where the site was the same) by 0.009 eV (0.5%), and more held layers by 0.06 eV (3.7%), where the percentages are of those energies' mean size.", "method": "Plane-wave PAW DFT. rev-vdW-DF2 made the structures and vibrations, from starts that learned potentials proposed, and r²SCAN+rVV10, optB88-vdW and RPBE are single points on those structures. optB88-vdW is close kin to rev-vdW-DF2, so their agreement shows little, and RPBE has no dispersion, so it binds large fragments too weakly. A star marks what is adsorbed. Each fragment is alone in its cell on a clean face, where a film that grows is crowded and rough. Energies are electronic, with no zero-point energy unless they say so. The slab is Al32Rh32, with its lowest 32 atoms held, in a cell of 1.01 nm² by 22.5 Å, with a dipole correction. Its k-mesh is 2×2 shifted for structures and 3×3 for energies, which are extrapolated from a Gaussian smearing of 0.2 eV. Each energy had a search for lower electronic states. rev-vdW-DF2's also tested for a magnet, and the other methods have spin only where it found one. Free molecules and solids were relaxed in rev-vdW-DF2 too, in cells and meshes of their own, and each method has one cutoff for them and the slab. Atoms count as bonded within 1.22 times the sum of their covalent radii plus 0.1 Å, and hollows of different stacking aren't told apart. Wavenumbers are with the slab held still, so by the reduced mass the stretch of a bond to one of its atoms is too low, by up to about half where that atom is much the lighter.", "search": "The learned potential PET-MAD relaxed 40 starts, which were made by docking it at random sites. Another learned potential relaxed 48 more starts. DFT relaxed 1 of the proposed structures.", "known_errors": ["Against 9 binding energies of H, O and small molecules on Ru, Rh and Ir, derived from measurements, the mean absolute error was 0.33 eV (29% of the mean size) in rev-vdW-DF2, 0.49 (43%) in r²SCAN+rVV10, 0.33 (29%) in optB88-vdW and 0.29 (25%) in RPBE. In rev-vdW-DF2, all of them were too strong. RPBE's error is mostly that of NH₃ and two alkanes, which it binds too weakly or not at all. In rev-vdW-DF2, 7 differences between them of over 0.2 eV (0.61 on average) were 25% off, and 100% had the right sign. So rev-vdW-DF2 missed our pass mark (0.2 eV and 25%, with differences under 50% off and 85% right in sign). Trends between faces are barely tested. No measured case had a halogen, a precursor or a large ligand, or was on Mo or a compound.", "A random 75 early fragments were searched again, about three times as hard and from another seed. In rev-vdW-DF2 that found a state over 0.1 eV lower (3% of a mean formation energy) in 6 of them, by at most 0.8 eV. The larger ones among them had had about 50 to 65 starts on PET-MAD, where later ones have 112."], "first_starts_that_became_something_else_on_PET-MAD": {"2 F*": 40}, "outcome": "No minimum was found in which it stays whole. In rev-vdW-DF2 the lowest of its starts relaxed to 2 F*.", "run_times": ["a search for a fragment's poses with the learned potential PET-MAD (66 atoms): 154 s on 16 vCPUs (Intel Xeon).", "relaxations with a learned potential, and not DFT (66 atoms): 8 s on one shared H100.", "rev-vdW-DF2 relaxation of a slab, 2 runs (64 to 66 atoms): 21 to 279 s each on 16 vCPUs (AMD EPYC).", "rev-vdW-DF2 single point on a slab, with a search for lower electronic states, 2 runs (64 atoms): 12 to 139 s each on 16 vCPUs (AMD EPYC).", "r²SCAN+rVV10 single point on a slab, with a search for lower electronic states (64 atoms): 55 s on 16 vCPUs (AMD EPYC).", "optB88-vdW single point on a slab, with a search for lower electronic states (64 atoms): 19 s on 16 vCPUs (AMD EPYC).", "RPBE single point on a slab, with a search for lower electronic states (64 atoms): 16 s on 16 vCPUs (AMD EPYC)."]}